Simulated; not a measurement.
{"formula": "Ta", "space_group": "Im-3m", "property": "a first look at the mean thermal expansion and, from orthorhombic up, each axis's", "method": {"name": "quasi-harmonic phonons in a learned potential, starting from the crystal as relaxed in r²SCAN", "program": "the learned potential PET-OMat", "settings": {"potential": "PET-OMat"}, "run_in": "PET-OMat", "by_quantity": ["bulk modulus: PET-OMat, Reuss's bound at 300 K, on a structure that the potential relaxed and DFT didn't", "Grüneisen parameter, linear thermal expansion: PET-OMat, quasi-harmonic to first order, on a structure that the potential relaxed and DFT didn't, at 300 K", "heat capacity: PET-OMat, quasi-harmonic to first order, at constant pressure, on a structure that the potential relaxed and DFT didn't, at 300 K", "mean linear thermal expansion: PET-OMat, quasi-harmonic to first order, on a structure that the potential relaxed and DFT didn't"], "in_general": "The potential, not DFT, relaxes the crystal, whose phonons are calculated with it pulled and pushed. Grüneisen's relation gives the expansion, at the volume of 0 K. A potential's phonons can change erratically with strain. Which axis expands most is often wrong. The potential gives the forces and stresses. Our own scripts relax the crystal and take its compliance and force constants by finite differences, phonopy interpolates those, and the scripts sum over the modes.", "caveats": ["This first-order formula was chosen here over the full quasi-harmonic one because it matched measured expansions better, and this crystal may have been among those compared."]}, "notes": ["Thermal expansion, quasi-harmonic to first order, in the learned potential PET-OMat, which learned PBE. The potential itself relaxed the crystal, to 18.25 Å³ per atom, and every value here is for that structure, which DFT didn't relax. The phonons are on a dense mesh, with the crystal pulled and pushed a little. It leaves out electrons, spins, defects, melting and other changes of phase, and any anharmonicity beyond the modes' shift with strain."], "values": {"mean_linear_thermal_expansion_at_300_K_by_a_learned_potential_in_10⁻⁶/K": 8.9, "mean_linear_thermal_expansion_from_300_to_1000_K_by_a_learned_potential_in_10⁻⁶/K": 9.1, "mean_Grüneisen_parameter_at_300_K_by_a_learned_potential": 2.25, "thermal_pressure_coefficient_at_300_K_by_a_learned_potential_in_MPa/K": 4.99, "Reuss_bulk_modulus_at_300_K_by_a_learned_potential_in_GPa": "183.0 (and 187.4 at 0 K without vibrations)", "heat_capacity_at_constant_pressure_at_300_K_by_a_learned_potential_in_J/(K·mol_of_atoms)": 24.8, "thermal_expansion_along_a_at_300_K_by_a_learned_potential_in_10⁻⁶/K": 8.9, "thermal_expansion_along_b_at_300_K_by_a_learned_potential_in_10⁻⁶/K": 8.9, "thermal_expansion_along_c_at_300_K_by_a_learned_potential_in_10⁻⁶/K": 8.9}, "structure": {"cell": {"a": 3.305}, "sites": [["Ta", "2a", 0, 0, 0]], "relaxed_in": "r²SCAN", "starting_structure": "a measured one from the Crystallography Open Database"}, "notes_on_the_results": {"notes": ["At 300 K the mean linear coefficient is 8.9 × 10⁻⁶/K. The mean coefficient is 7.4 at 100 K, 8.7 at 200 K, 9.0 at 400 K, 9.1 at 500 K, 9.1 at 700 K, 9.1 at 1000 K and 9.1 at 1300 K, and averages 9.1 from 300 to 1000 K. The modes and the stiffness are kept as at 0 K, so a real crystal's coefficient usually rises further when hot.", "At 300 K the coefficient is the mean Grüneisen parameter, 2.25, times the heat capacity, 2.21 J/(K cm³), over three times the bulk modulus, 186.3 GPa by Reuss's bound, all at the volume that zero-point motion gives at 0 K. The first two multiply to the thermal pressure coefficient, by which the pressure rises at fixed volume: 4.99 MPa/K.", "The lowest third of the modes, at 72 cm⁻¹ on average, have a Grüneisen parameter of 1.99, and add 2.7 × 10⁻⁶/K to the mean coefficient. For the middle third (111 cm⁻¹) those are 2.43 and 3.2, and for the highest (137 cm⁻¹) 2.35 and 3.1.", "Zero-point motion changes the static crystal's volume by +0.22%, and warming to 300 K by a further +0.63%. That takes the bulk modulus from the static crystal's 187.4 GPa to 183.0. The heat capacity at 300 K is 24.4 J/(K·mol of atoms) at constant volume, and 24.8 at constant pressure."]}, "run_times": {"this_calculation": ["The learned potential PET-OMat, relaxation (1 atom): 12 s on 4 vCPUs (AMD EPYC).", "The learned potential PET-OMat, relaxation, and quasi-harmonic phonons in supercells (1-atom unit cell): 23 s on 4 vCPUs (AMD EPYC).", "Together these used 2.3 vCPU-minutes."]}}